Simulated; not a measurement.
{"formula": "Pd4Pt5Cu", "space_group": "P4/mmm", "property": "orbital make-up of the electronic states", "method": {"name": "r²SCAN, with Löwdin's projections of the states", "program": "our DFT code", "known_error": "In our tests on 61 crystals, our DFT code and VASP agreed within 0.05 eV on a centre and 1 point on a share nine times in ten, but another choice of orbitals often changes a share by 10 to 60% of itself, and typically moves a centre by 0.1 eV, or by 0.3 for an early metal's d and 0.7 for a metal's p."}, "notes": ["Our DFT code projects the states on free atoms' orbitals, made orthogonal by Löwdin's method, and our own script averages over energy, so counts and shares are approximate.", "A shell's centre is the mean energy of the middle 80% of its filled states, over all its element's atoms, and its marks are the means around their 10% and 90% points. Its count includes its share of the bonds, so a formally empty shell has one too.", "Energies are from the Fermi level, and states are counted down to −12 eV. A shell may have gaps between its marks, so its centre is a mean and needn't be a level. Weight in a distant band can pull a mark far out, and the centre too.", "Densities of states are of both spins, and are converged to about 5%, except beside narrow peaks and in dips. Those at the Fermi level are averaged over about 0.1 eV, so beside a steep edge they take in its tail.", "The rest of the states lies in shells that aren't named, such as most elements' outer s, or in no orbital, as between the atoms. Most metals' empty p shells aren't projected on, so their neighbours' counts and shares take in part of that weight.", "These states are calculated without spin–orbit coupling, which would split Pt 5d."], "caution": "The crystal's structure or ground state is in some doubt; see the notes after the results.", "values": {"filled_shells": {"Pd 4d": {"electrons_per_atom": 9.2, "centre_eV": -2.81, "lower_mark_eV": -5.3, "upper_mark_eV": -0.6}, "Pt 5d": {"electrons_per_atom": 9.0, "centre_eV": -3.12, "lower_mark_eV": -5.5, "upper_mark_eV": -0.6}, "Cu 3d": {"electrons_per_atom": 9.7, "centre_eV": -2.42, "lower_mark_eV": -4.3, "upper_mark_eV": -0.9}}, "states_at_the_fermi_level_per_eV_per_atom": 1.46, "mean_states_per_eV_per_atom_in_ranges_from_the_fermi_level": {"−1.5 to 0 eV": 1.54, "−0.3 to 0 eV": 1.64, "0 to 0.3 eV": 1.06, "0 to 1.5 eV": 0.49}, "shares_at_the_fermi_level_percent": {"Pt 5d": 51, "Pd 4d": 40, "Cu 3d": 3, "the rest": 6}, "states_at_the_fermi_level_per_eV_per_atom_of_its_element": {"Pd 4d": 1.45, "Pt 5d": 1.49, "Cu 3d": 0.51}}, "structure": {"cell": {"a": 2.761, "c": 19.345}, "sites": [["Pd", "2g", 0, 0, 0.102], ["Pd", "2g", 0, 0, 0.3058], ["Pt", "1c", 0.5, 0.5, 0], ["Pt", "2h", 0.5, 0.5, 0.2038], ["Pt", "2h", 0.5, 0.5, 0.4085], ["Cu", "1b", 0, 0, 0.5]], "relaxed_in": "r²SCAN", "starting_structure": "a calculated one from the Alexandria database"}, "ground_state": {"method": "r²SCAN", "program": "our DFT code", "energy_above_hull_meV_per_atom": 21, "magnetic_order": "ferromagnetic", "kind_of_order_is_decided_in_this_method": false}, "notes_on_the_results": {"notes": ["Within 1.5 eV of the Fermi level the density of states, per eV and atom and averaged over about 0.1 eV, is highest (1.74) at −0.25 eV. Within 1.5 eV of the Fermi level it is lowest (0.24) at the upper end of that range.", "The remaining notes are on the crystal's structure and ground state.", "The magnetic order is undecided, since the lowest states are too close to rank with confidence. DFT often gives a metal weak moments that the real one lacks, so this one's may not be real.", "The moments vanish in a run with spin–orbit coupling, so the magnetic order that is given may exist only without it."]}, "run_times": {"this_property": ["Our DFT code, r²SCAN single point with density of states, 2 runs (10 atoms, 2,304-point k-mesh for the density of states, spin-polarised): 66 s (507 k-points) and 68 s (1,083 k-points) on 16 vCPUs (AMD EPYC)."]}}